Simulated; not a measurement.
{"formula": "KCe(CO3)(PO4)", "space_group": "P2_1", "property": "Bader charges", "method": {"name": "r²SCAN, with Bader's analysis of the density", "program": "our DFT code", "known_error": "In our tests on over 100 crystals, our DFT code's and VASP's mean charges of an element differed by 0.01 e in the median, and by about 0.3 e at most, in perchlorates, where our DFT code's match a calculation with all the electrons."}, "notes": ["Sites are numbered by element in the order of the structure's list, and are given only where an element's atoms differ by 0.05 e or more.", "A Bader charge is not an oxidation state: in a salt it's usually smaller, and in an alloy it also counts how the atoms share the space.", "Our own script averages the atoms' charges, and gives any maximum of the density on a bond between two like atoms of a non-metal or metalloid to those atoms.", "The remaining notes are on the crystal's structure and ground state.", "The gap in r²SCAN is typically 20 to 30% too narrow, by our tests."], "caution": "The crystal's structure or ground state is in some doubt; see the notes after the results.", "values": {"mean_charges_e": {"K": 0.9, "Ce": 2.51, "C": 2.35, "P": 3.88, "O": -1.38}, "charges_of_unlike_sites_e": {"O1": -1.48, "O2": -1.2, "O3": -1.48, "O4": -1.48, "O5": -1.47, "O6": -1.25, "O7": -1.29}, "mean_basin_volumes_Å3": {"K": 20.6, "Ce": 15.9, "C": 3.6, "P": 2.7, "O": 16.2}}, "structure": {"cell": {"a": 4.404, "b": 6.966, "c": 10.318, "beta": 88.51}, "sites": [["K", "2a", 0.1502, 0, 0.1465], ["Ce", "2a", 0.2343, 0.9637, 0.6632], ["C", "2a", 0.5673, 0.9421, 0.898], ["P", "2a", 0.3586, 0.4644, 0.5882], ["O", "2a", 0.24, 0.4701, 0.4488], ["O", "2a", 0.278, 0.9772, 0.8835], ["O", "2a", 0.2625, 0.6414, 0.6688], ["O", "2a", 0.2564, 0.2854, 0.6651], ["O", "2a", 0.2964, 0.9627, 0.4355], ["O", "2a", 0.284, 0.4262, 0.2135], ["O", "2a", 0.3228, 0.4211, 0.994]], "relaxed_in": "r²SCAN", "starting_structure": "a calculated one from the Alexandria database"}, "ground_state": {"method": "r²SCAN", "program": "our DFT code", "energy_above_hull_meV_per_atom": 24, "magnetic_order": "none"}, "notes_on_the_results": {"notes": ["The remaining notes are on the crystal's structure and ground state.", "The crystal's relaxation moved far from the starting structure."]}, "run_times": {"this_property": ["Our DFT code, r²SCAN single point with Bader charges (22 atoms, 120 k-points): 19 s on 16 vCPUs (AMD EPYC)."]}}